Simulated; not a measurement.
{"formula": "NiSeS", "space_group": "P3m1", "property": "optical response and colour of a metal", "method": {"name": "r²SCAN+rVV10", "program": "dft", "known_error": "In our tests on 21 metals, its reflectance near 633 nm missed the measured one by 4 percentage points in the median, but by 19 to 28 in copper, TiN and AuAl₂, and in an earlier test by 38 in VN."}, "notes": ["The spectrum is that of independent particles, without local fields or spin–orbit coupling. The free electrons' damping isn't calculated, but taken as 0.1 eV. The transitions between bands are smeared by 0.1 eV, and their lifetimes, which would smooth peaks and dips, are left out.", "A reflectance is a flat surface's at normal incidence, and the colour is that of its mirror reflection in daylight. They and ε are means over polarisations. The film is free-standing and has that mean ε, and the sunlight is AM1.5G. The sphere is far smaller than the wavelength, and a value for a range is a mean over photon energy.", "Local fields would change ε most for light polarised perpendicular to its layers.", "The lowest plasmon is taken as the first energy at which ε₁ rises through zero with an ε₂ under 2, or under 5 if that zero is sharp. The strongest peak of energy loss can lie far higher."], "caution": "The crystal's structure or ground state is in some doubt; see the notes after the results.", "structure": {"cell": {"a": 3.447, "c": 4.86}, "sites": [["Ni", "1a", 0, 0, 0], ["Se", "1b", "1/3", "2/3", 0.2616], ["S", "1c", "2/3", "1/3", 0.7719]], "relaxed_in": "r²SCAN+rVV10", "starting_structure": "a calculated one from the Alexandria database"}, "values": {"unscreened_plasma_energy_of_free_electrons_eV": 4.09, "polarisation_of_plasmon_and_onset": "none, as they are those of the mean ε", "lowest_plasmon_eV": 6.3, "interband_onset_eV": null, "reflectance_percent": {"450 nm": 62, "550 nm": 62, "633 nm": 61, "650 nm": 60}, "permittivity_at_633_nm": {"ε1": -4.3, "ε2": 25}, "interband_ε2": {"0.5 eV": 29, "0.75 eV": 34, "1 eV": 33, "1.25 eV": 30, "1.5 eV": 28, "2 eV": 24, "3 eV": 7.8, "5 eV": 5.6}, "plasmonic_quality_−ε1/ε2_at_633_nm": 0.17, "colour_CIELAB": {"L*": 83, "a*": -2, "b*": 0, "C*": 2}, "sunlight_absorbed_by_an_opaque_piece_percent": 40, "daylight_through_a_10_nm_film_percent": 19, "width_of_hyperbolic_range_eV": 0.0, "absorption_of_a_small_sphere_in_water_um2_per_um3": {"400 to 700 nm": 18, "700 to 1350 nm": 4.7}, "mean_interband_ε2_from_800_to_2500_nm": 31}, "ground_state": {"method": "r²SCAN+rVV10", "program": "dft", "energy_above_hull_meV_per_atom": 63, "magnetic_order": "none"}, "notes_on_the_results": {"notes": ["The mean ε₁ first rises through zero at 0.69 eV, but with an ε₂ of 37 that is too damped to count as a plasmon. The lowest zero that is sharp, or has little loss, is the plasmon at 6.30 eV. By axis, the lowest plasmons are: none under 8 eV (a zero at 0.64 eV is too damped) across c and 6.65 eV (a zero at 1.17 eV is too damped) along c.", "Up to 8 eV, the mean ε₂ of the transitions between bands has local peaks of 37 at 0.9 eV and 8.7 at 3.9 eV. It is already over 1 at 0.3 eV, the lowest energy that is looked at, so no onset is given. A clear window, in which it stays under 1 just above the plasmon, is looked for only where the plasmon lies under 5 eV.", "At 633 nm, by axis, ε is −8.1 + 26i across c and 3.4 + 22i along c. Depending on the polarisation, it reflects 64% across c and 53% along c, a contrast of 11 points.", "Between 0.5 and 5 eV, a small sphere of it in water absorbs with its most prominent peak at 4.32 eV, where its cross-section for each volume is 89 μm² per μm³ and ε is −2.3 + 4.1i for the polarisation that absorbs most. The sphere's plasmon needs ε₁ near −3.5 and a small ε₂.", "From 1.39 eV to 2.14 eV, ε₁ is negative for one polarisation and positive for another, and that is the widest of several such stretches. But to count as hyperbolic it has to be larger in size than ε₂ in both, and no such range is 0.05 eV wide. Within that stretch it comes nearest at 1.82 eV, where ε is −6.1 + 31i across c and 4.2 + 22i along c.", "The remaining notes are on the crystal's structure and ground state.", "Another structure of this formula, one from the Materials Project in space group P2_13, lies 46 meV per atom below the crystal."]}, "run_times": {"this_property": ["r²SCAN+rVV10 single point with independent-particle optics (3 atoms, 1,521 k-points, 43 bands, k·p interpolation between the k-points): 38 s on 4 vCPUs (AMD EPYC)."]}}